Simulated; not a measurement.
{"formula": "U2H2BrCl3", "space_group": "P3m1", "property": "effective masses", "method": {"name": "r²SCAN+rVV10 without spin–orbit coupling or phonons, as the bare bands' conductivity masses, averaged over each edge's carriers at 300 K", "program": "The DFT code and BoltzTraP2 26.3.1"}, "notes": ["A carrier's mass is the harmonic mean over directions.", "The distance to the next band is the least at one k-point, among the states within 0.1 eV of the edge.", "The masses are averaged over magnetic domains.", "The moments are held in their order, which a real crystal may have lost at 300 K. Another order, even of nearly the same energy, can halve or double a heavy mass.", "Values are capped at 50 mₑ. A heavier mass is only rough, and the interpolation's noise can make it far too light.", "The magnetic cell is 4 times as large as the crystal's primitive cell. That folds the bands, so the next band can be the same one, brought from another wavevector.", "In reality an actinide's 5f bands are much changed by spin–orbit coupling and by correlation, which are left out, so the figures for any edge that is made of them are only a rough guide.", "The remaining notes are on the crystal's structure and ground state.", "A partly filled 5f shell has several states in r²SCAN, and a calculation can end in one that is up to 0.1 eV per atom above the lowest, with another gap and another ranking of the magnetic orders.", "The ground state's moments on uranium are the spins alone, without the orbital moments that spin–orbit coupling brings. The real moments on uranium, and their order, may be quite different, or they may vanish.", "r²SCAN puts the filled 5f levels of uranium too high and the empty ones too low, so the real gap may be much wider than r²SCAN's, as it was by 1.5 to 2 eV in our tests of three dioxides.", "With spin–orbit coupling a gap in r²SCAN+rVV10 is usually too narrow, so it needn't be nearer the real one than the gap without.", "r²SCAN+rVV10 can choose the wrong magnetic order, or give one to a crystal that really has none."], "caution": "Some of these results are doubtful; see the notes after them.", "values": {"electron_mass_mₑ": 14, "electron_masses_by_direction_mₑ": {"in the ab plane": 11, "along c": 30}, "electron_density_of_states_mass_mₑ": 10, "effective_density_of_conduction_states_at_300_K_per_cm3": 8.4e+20, "distance_to_the_next_conduction_band_of_its_spin_eV": 0.0, "hole_mass_mₑ": 18, "hole_masses_by_direction_mₑ": {"in the ab plane": 12, "along c": "over 50"}, "hole_density_of_states_mass_mₑ": 13, "effective_density_of_valence_states_at_300_K_per_cm3": 1.1e+21, "distance_to_the_next_valence_band_of_its_spin_eV": 0.0}, "structure": {"cell": {"a": 3.927, "c": 13.188}, "sites": [["U", "1a", 0, 0, 0], ["U", "1a", 0, 0, 0.4879], ["H", "1b", "1/3", "2/3", 0.4878], ["H", "1c", "2/3", "1/3", 0.9982], ["Br", "1b", "1/3", "2/3", 0.8497], ["Cl", "1b", "1/3", "2/3", 0.1349], ["Cl", "1c", "2/3", "1/3", 0.3524], ["Cl", "1c", "2/3", "1/3", 0.623]], "relaxed_in": "r²SCAN+rVV10", "starting_structure": "a calculated one from the Open Quantum Materials Database"}, "ground_state": {"method": "r²SCAN+rVV10", "program": "dft", "energy_above_hull_meV_per_atom": 15, "magnetic_order": "antiferromagnetic"}, "notes_on_the_results": {"notes": ["Holes: 11.8 mₑ in the ab plane and over 20000 along c, with a harmonic mean of 17.8. Their density-of-states mass, with all bands and valleys, is 12.5 mₑ. At the edge's own wavevector, the next band of its spin lies 0.05 eV lower. Among the states within 0.1 eV of the edge, that vertical distance falls to zero.", "The gap of these bands, 1.16 eV, is well under HSE06's, 2.37, so their edges may be other states than the real ones, or have other shapes.", "The remaining notes are on the crystal's structure and ground state.", "In its magnetic order, a distortion shifts atoms by up to 0.01 Å, which is averaged out in the structure that is given."], "on_the_method": {"known_error": "We have no test on magnets or on bands as narrow as its electrons' and holes', whose masses depend strongly on the functional, and whose real carriers often hop as small polarons."}}, "run_times": {"this_property": ["r²SCAN+rVV10 single point with band energies, 6 runs (32 atoms, 72 k-points, spin-polarised): from 18 min (bands at 1 k-point) to 33 min (bands at 320 k-points) on 16 vCPUs (AMD EPYC), summing to 2.5 h.", "BoltzTraP2, band interpolation and Boltzmann transport (32 atoms, 48 bands, 174 irreducible k-points): 12 s on 4 vCPUs (Intel Xeon).", "Together these used 41 vCPU-hours."]}}